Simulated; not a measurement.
{"formula": "Li3Ce2TiSe6", "space_group": "C2/m", "property": "effective masses", "method": {"name": "r²SCAN without spin–orbit coupling or phonons, as the bare bands' conductivity masses, averaged over each edge's carriers at 300 K", "program": "The DFT code and BoltzTraP2 26.3.1"}, "notes": ["A carrier's mass is the harmonic mean over directions.", "The distance to the next band is the least at one k-point, among the states within 0.1 eV of the edge.", "The moments are held in their order, which a real crystal may have lost at 300 K. Another order, even of nearly the same energy, can halve or double a heavy mass.", "Values are capped at 50 mₑ. A heavier mass is only rough, and the interpolation's noise can make it far too light.", "The remaining notes are on the crystal's structure and ground state.", "r²SCAN leaves the 4f electron of trivalent Ce at the Fermi level, which can make an insulator a metal. A partly filled 4f shell has several states in r²SCAN, and a calculation can end in one that is up to 0.1 eV per atom above the lowest.", "Beside the open 4f shell of trivalent Ce, Eu or Yb, the gap in r²SCAN usually opens at the 4f levels, and was 4 to 8 times too narrow in our tests on five oxides.", "r²SCAN can choose the wrong magnetic order, or give one to a crystal that really has none."], "caution": "Some of these results are doubtful; see the notes after them.", "structure": {"cell": {"a": 17.839, "b": 4.093, "c": 7.959, "beta": 100.68}, "sites": [["Li", "2a", 0, 0, 0], ["Li", "4i", 0.355, 0, 0.6874], ["Ce", "4i", 0.3347, 0, 0.1834], ["Ti", "2c", 0, 0, 0.5], ["Se", "4i", 0.1507, 0, 0.5482], ["Se", "4i", 0.1634, 0, 0.085], ["Se", "4i", 0.5008, 0, 0.7287]], "relaxed_in": "r²SCAN", "starting_structure": "a calculated one from the Alexandria database"}, "values": {"electron_mass_mₑ": 4.2, "electron_masses_by_direction_mₑ": {"along b": 2.0, "at 4° from a": 5.8, "at 4° from the normal to the ab plane": 18}, "electron_density_of_states_mass_mₑ": 3.9, "effective_density_of_conduction_states_at_300_K_per_cm3": 1.9e+20, "distance_to_the_next_conduction_band_of_its_spin_eV": 0.13, "hole_mass_mₑ": "over 50", "hole_masses_by_direction_mₑ": {"along b": 18, "at 5° from the normal to the ab plane": "over 50", "at 5° from a": "over 50"}, "hole_density_of_states_mass_mₑ": 20, "effective_density_of_valence_states_at_300_K_per_cm3": 2.3e+21, "distance_to_the_next_valence_band_of_its_spin_eV": 0.0}, "ground_state": {"method": "r²SCAN", "program": "dft", "energy_above_hull_meV_per_atom": 41, "magnetic_order": "antiferromagnetic"}, "notes_on_the_results": {"notes": ["Holes: 17.8 mₑ along b, 2200 at 5° from the normal to the ab plane and 2700 at 5° from a, with a harmonic mean of 53. Their density-of-states mass, with all bands and valleys, is 20.5 mₑ. Two bands of one spin meet at the edge, to within 5 meV.", "HSE06 puts a band edge in another valley, so the masses may differ from these.", "The gap of these bands, 0.38 eV, is well under HSE06's, 2.05, but HSE06 can overstate the gaps of such compounds, so either may be the nearer.", "The real crystal may be a metal, without these band edges.", "The conduction band may be cerium's 4f, which r²SCAN misplaces.", "The magnetic cell is twice as large as the crystal's primitive cell. That folds the bands, so the next band can be the same one, brought from another wavevector.", "The remaining notes are on the crystal's structure and ground state.", "Against the structure on which the magnetic orders were first compared, the lowest one's relaxation strains the crystal by up to 1.1% and shifts atoms by up to 0.12 Å."], "on_the_method": {"known_error": "We have no test on magnets or on bands as narrow as its electrons' and holes', whose masses depend strongly on the functional, and whose real carriers often hop as small polarons."}}, "run_times": {"this_property": ["r²SCAN single point with band energies, 6 runs (24 atoms, 192 k-points, spin-polarised): from 1.8 min (bands at 34 k-points) to 11 min (bands at 320 k-points) on 16 vCPUs, summing to 34 min.", "BoltzTraP2, band interpolation and Boltzmann transport (24 atoms, 14 bands, 160 irreducible k-points): 3 s on 4 vCPUs (AMD EPYC).", "Together these used 9.0 vCPU-hours."]}}